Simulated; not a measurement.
{"formula": "Ba2TiSi2O8", "space_group": "P4bm", "property": "point defect", "of": {"defect": "Fe on Ti's site"}, "method": {"name": "r²SCAN supercell at one k-point, searched from several starting structures in PBEsol, corrected for its size, and set against HSE06's band edges", "program": "VASP 6.6.1, with our DFT code for the band edges and the permittivity, and pydefect 0.10.1 for the correction", "known_error": "Twenty-nine levels of Ti to Cu, nearly all in tetrahedral semiconductors, were 0.2 eV from measured ones on average, but both in gaps of over 3.5 eV were 0.8 too high; formation energies were 0.5 eV off for Schottky and Frenkel pairs, nearly all in halides, and a like calculation of neutral oxygen vacancies was 0.8 eV off."}, "notes": ["Charges from +4 to −4 were calculated, in a supercell of 52 atoms whose images lie 10.0 Å apart. There, at one mean-value k-point, away from Γ, VASP relaxed 51 defect structures with PBEsol, and then, with r²SCAN, the best at each charge that the defect held. A relaxation stops, often at its first step in the second functional, once it is predicted to gain under 4 meV more in the first or 8 meV in the second, and that gain is counted. One that runs out of steps may have up to 50 meV left. The size correction (after Kumagai and Oba) uses a static permittivity of 8.1 to 16.4 by axis.", "Only the nearest neighbours are listed, so longer bonds may be left out.", "The remaining notes are on the crystal's structure and ground state.", "In a wide-gap oxide of Ti, V, Nb, Ta, Mo or W, the gap in r²SCAN is typically 0 to 15% below the measured edge of absorption, by our tests."], "caution": "Some of these results are doubtful; see the notes after them.", "structure": {"cell": {"a": 8.552, "c": 5.214}, "sites": [["Ba", "4c", 0.1731, 0.6731, 0], ["Ti", "2a", 0, 0, 0.4596], ["Si", "4c", 0.3719, 0.8719, 0.4831], ["O", "2a", 0, 0, 0.7833], ["O", "2b", 0.5, 0, 0.3673], ["O", "4c", 0.3736, 0.8736, 0.7884], ["O", "8d", 0.0772, 0.2073, 0.3518]], "relaxed_in": "r²SCAN", "starting_structure": "a measured one from the Crystallography Open Database"}, "values": {"stable_charges": null, "transition_levels": null, "formation_energy_with_fermi_level_at_valence_band_top_eV": null, "formation_energy_with_fermi_level_in_mid_gap_eV": null}, "ground_state": {"method": "r²SCAN", "program": "our DFT code", "energy_above_hull_meV_per_atom": 0, "magnetic_order": "none"}, "notes_on_the_results": {"notes": ["The band edges are HSE06's, by our DFT code, 5.8 eV apart. Aligned by the mean electrostatic potential, HSE06's valence-band top lies 0.80 eV below r²SCAN's, and its conduction-band bottom 0.70 eV above r²SCAN's, whose gap is 4.36 eV with the supercell's settings. Unless it is said below, a deep level stays put while those edges move, so its depth changes by that edge's shift.", "The defect's levels aren't settled, since at a charge of −3 and −4 the whole cell rearranged. Started from the same rearrangement, the perfect supercell gains nothing that matters in PBEsol, so the rearrangement is the defect's own, and reaches too far for this cell.", "The study goes on without counting those runs of the defect, so none of the numbers below is settled. That leaves no calculated state at a charge of −3 and −4, though one there may be stable. It may lie far lower, so any formation energy below may be far too high, and any charge beyond those that were calculated is a guess. As the Fermi level rises through the gap, the defect's charge goes from +1 to 0, then −1, then −2. (+1/0) lies 2.03 eV above the valence-band top and 3.82 eV below the conduction-band bottom. (0/−1) lies 2.42 eV above the valence-band top and 3.43 eV below the conduction-band bottom. (−1/−2) lies 5.08 eV above the valence-band top and 0.77 eV below the conduction-band bottom.", "At a charge of −2, with four unpaired electrons and 92% of the atoms' spin on one Fe, it has 5 O at 1.88 to 2.22 Å, where Ti had 5 O at 1.69 to 1.97 Å, and lies 0.3 Å off the site. At a charge of −1, with five unpaired electrons and 84% of the atoms' spin on one Fe, it has 5 O at 1.80 to 2.07 Å, where Ti had 5 O at 1.69 to 1.97 Å. At a charge of 0, with four unpaired electrons and 86% of the atoms' spin on one Fe, it has 5 O at 1.67 to 2.02 Å, where Ti had 5 O at 1.69 to 1.97 Å. At a charge of +1, with three unpaired electrons and 81% of the atoms' spin on one Fe, it has 5 O at 1.65 to 1.85 Å, where Ti had 5 O at 1.69 to 1.97 Å.", "Formation energy, not settled: 0.61 eV with the Fermi level in mid-gap (−0.92 eV at the valence-band top and −3.09 eV at the conduction-band bottom), under the conditions of growth that favour the defect most, with chemical potentials, counted from the elements at 0 K, of −2.57 eV for Fe and −8.16 eV for Ti, in equilibrium with O₂ gas at 1000 K and 1 bar, solid BaSiO₃ from the Materials Project and solid Fe₂O₃ from the Materials Project. Where the energy is below zero, the defect would form until it had moved the Fermi level.", "At a charge of 0 the defect can capture an electron from the conduction-band bottom, which frees 3.43 eV. Its luminescence isn't settled, since its levels aren't, so these numbers are only for information. The atoms then move, by 7.3 amu^½ Å in mass-weighted distance, and give 1.42 eV to phonons, so the emission peaks at 2.00 eV. Of that relaxation, 0.49 eV is the correction for the cell's size, mostly for the ions' polarisation beyond it. The motion and its forces are only those within the cell. By the forces that set off that motion, the phonons' mean energy is 80 meV, and so the Huang–Rhys factor is 18. That makes the band 0.79 eV wide at half its height in the cold, and 0.83 eV at 300 K. The two states' parabolas cross 0.71 eV up, which is the classical barrier to capture without light. Any error in HSE06's gap passes into these energies.", "At a charge of −2, −3 and −4 at least one starting structure didn't settle, or rearranged the whole cell, and is left out. Where Fe has a partly filled d or f shell, its levels are less sure, since r²SCAN misplaces such a shell. At a charge of +2 a state with four unpaired electrons lay lowest in PBEsol, but had some of its charge in a band. So the one that was kept, with no unpaired electrons, may be an excited state, and that charge more stable than it seems. At a charge of +4 a state with four unpaired electrons lay lowest in PBEsol, but had some of its charge in a band. So the one that was kept, with no unpaired electrons, may be an excited state, and that charge more stable than it seems. At a charge of +3 a state with five unpaired electrons lay lowest in PBEsol, but had some of its charge in a band. So the one that was kept, with one unpaired electron, may be an excited state, and that charge more stable than it seems.", "These further numbers aren't settled. A state at a charge of −4 isn't counted, since the whole cell rearranged. If it is counted, then by r²SCAN's own states, at +4, +3, +2, +1, 0, −1, −2 and −4, the uncounted state at a charge of −4 misses being stable by 2.06 eV."]}, "run_times": {"this_property": ["Our DFT code, r²SCAN single point (26 atoms, 24 k-points): 9 s on 4 vCPUs (Intel Xeon 6975P-C).", "Our DFT code, HSE06 single point with band energies (26 atoms, 16 k-points, bands at 5 k-points): 2.0 min on 16 vCPUs (AMD EPYC).", "Our DFT code, r²SCAN single point with band energies (26 atoms, 54 k-points, bands at 4 k-points): 25 s on 4 vCPUs (Intel Xeon 6975P-C).", "Our DFT code, r²SCAN DFPT Γ-point phonons, permittivity and Born charges with their ground state (26 atoms, 24 k-points, further k-points of its own for the field's response): 98 s on 16 vCPUs (AMD EPYC).", "pydefect, finite-size charge corrections, 56 runs: 2 to 3 s each on 4 vCPUs, summing to 2.0 min.", "Its runs, timed or not, include those on the perfect crystal, and any on an element, but not those behind its hull of competing phases."]}}